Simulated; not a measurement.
{"material": "amorphous Ta₀.₈Al₀.₂O₂.₃ on GaN", "family": "amorphous insulators on GaN and silicon carbide", "design": {"channel": "GaN", "host": "Ta", "guest": "Al", "share": 0.2, "nitrogen": 0}, "what": "one periodic stack of amorphous Ta₀.₈Al₀.₂O₂.₃ and GaN(0001), with two interfaces", "formula": "Al6Ga120Ta24H18N120O78", "method": "Quenched from the melt with the learned potential PET-MAD, and partly relaxed in r²SCAN with the channel's inner planes held. The barriers use this stack's line-up, HSE06 edges for the channel, and dielectric-dependent PBE0 edges for the vibrating glass. The channel is two mirrored halves, whose backs are capped with hydrogen and face each other across a gap.", "check_against_measurements": {"summary": "Barriers for holes were compared with 18 photoemission values from three groups, mostly of simple oxides on GaN. A change of insulator within one group's values was 0.63 eV off, against 1.03 eV for predicting no change, but among the metal oxides alone it was hardly better than predicting no change. Barriers for electrons failed the same check (1.6 eV off, no better than no change), and oxynitrides, the interface's own dipole and the other properties are unchecked.", "properties": {"barrier for holes": {"bar": "missed, with an error in a change of 0.63 eV, where 0.5 was allowed and predicting no change gives 1.03", "least_change_taken_as_resolved": "0.65 eV"}}, "failed": {"barrier for electrons": "an error in a change of 1.63 eV, against a bar of 0.50 and 1.60 for predicting no change"}}, "known_limit": "Against 12 measured cases on GaN and SiC, ten of this method's conduction edges were within about 0.8 eV, as often high as low. MgO's was about 3 eV too low, and that of an oxide of Al and Ti 1.5 eV too high. So a change in the barrier for electrons between insulators was no better than predicting none.", "caveats": ["By our own rule, a cell is partly crystallised if its cations' strongest Bragg peak is over half a perfect crystal's. Glassy ones have 0.15 to 0.4 of it, and some lie between.", "The hybrid's gaps of these glasses can miss those of real films by about 2 eV either way. Silica's is 9.9 eV against a measured 8.9 (Afanas'ev and Stesmans, 2000), and MgO's barriers on GaN are 2.3 eV for holes and 0.1 for electrons, against a measured 1.2 and 2.8 (Supardan and colleagues, 2019)."], "against_photoemission": "This very pair wasn't compared. In the check's Ta₂O₅ on GaN, the insulator's conduction edge over the channel's valence edge is 0.78 eV above one group's measured value, and the barrier for holes is 0.44 eV above one group's measured value. This design may miss by another amount.", "quench_ps": 13.8, "partly_crystallised": false, "strongest_bragg_peak_of_the_cations": 0.403, "barriers_ev": {"electrons": 1.192, "holes": 1.325}, "r2scan_gap_at_one_k_point_ev": 2.33, "largest_force_left_ev_angstrom": 0.105, "structure_from_learned_potential": {"lattice_angstrom": [[9.567, 5.524, 0.0], [-9.567, 5.524, 0.0], [0.0, 0.0, 46.58]], "sites_fractional": [["Ga", 0.0013, 0.5006, 0.5992], ["Ga", 0.1652, 0.8367, 0.6016], ["Ga", 0.9996, 0.9998, 0.6055], ["Ga", 0.1627, 0.3286, 0.602], ["Ga", 0.3349, 0.6662, 0.6029], ["Ga", 0.3362, 0.1656, 0.6034], ["Ga", 0.4918, 0.4953, 0.6038], ["Ga", 0.6677, 0.835, 0.5959], ["Ga", 0.5004, 0.0034, 0.6024], ["Ga", 0.6695, 0.3387, 0.6024], ["Ga", 0.8336, 0.6666, 0.6036], ["Ga", 0.8305, 0.1688, 0.6023], ["N", 0.1713, 0.6711, 0.5889], ["N", 0.334, 0.0007, 0.5877], ["N", 0.1684, 0.1648, 0.5896], ["N", 0.3289, 0.4971, 0.5884], ["N", 0.4999, 0.8345, 0.5887], ["N", 0.5001, 0.3348, 0.5886], ["N", 0.6624, 0.6634, 0.5902], ["N", 0.8337, 0.0011, 0.588], ["N", 0.6649, 0.1694, 0.5887], ["N", 0.8342, 0.5027, 0.5873], ["N", 0.9963, 0.8342, 0.5891], ["N", 0.0007, 0.333, 0.5875], ["Ga", 0.1678, 0.668, 0.5467], ["Ga", 0.3335, 0.0008, 0.5466], ["Ga", 0.1673, 0.1661, 0.5475], ["Ga", 0.3327, 0.4991, 0.5468], ["Ga", 0.4985, 0.8336, 0.5461], ["Ga", 0.4997, 0.333, 0.5471], ["Ga", 0.6661, 0.6641, 0.5467], ["Ga", 0.8356, 0.0018, 0.5462], ["Ga", 0.6665, 0.1674, 0.5469], ["Ga", 0.8327, 0.5001, 0.5462], ["Ga", 0.9993, 0.8339, 0.5473], ["Ga", 0.0005, 0.333, 0.5462], ["N", 0.0, 0.5, 0.5329], ["N", 0.1667, 0.8333, 0.5329], ["N", 0.0, 0.0, 0.5329], ["N", 0.1667, 0.3333, 0.5329], ["N", 0.3333, 0.6667, 0.5329], ["N", 0.3333, 0.1667, 0.5329], ["N", 0.5, 0.5, 0.5329], ["N", 0.6667, 0.8333, 0.5329], ["N", 0.5, 0.0, 0.5329], ["N", 0.6667, 0.3333, 0.5329], ["N", 0.8333, 0.6667, 0.5329], ["N", 0.8333, 0.1667, 0.5329], ["Ga", 0.0, 0.5, 0.4908], ["Ga", 0.1667, 0.8333, 0.4908], ["Ga", 0.0, 0.0, 0.4908], ["Ga", 0.1667, 0.3333, 0.4908], ["Ga", 0.3333, 0.6667, 0.4908], ["Ga", 0.3333, 0.1667, 0.4908], ["Ga", 0.5, 0.5, 0.4908], ["Ga", 0.6667, 0.8333, 0.4908], ["Ga", 0.5, 0.0, 0.4908], ["Ga", 0.6667, 0.3333, 0.4908], ["Ga", 0.8333, 0.6667, 0.4908], ["Ga", 0.8333, 0.1667, 0.4908], ["N", 0.1667, 0.6667, 0.4771], ["N", 0.3333, 1.0, 0.4771], ["N", 0.1667, 0.1667, 0.4771], ["N", 0.3333, 0.5, 0.4771], ["N", 0.5, 0.8333, 0.4771], ["N", 0.5, 0.3333, 0.4771], ["N", 0.6667, 0.6667, 0.4771], ["N", 0.8333, 1.0, 0.4771], ["N", 0.6667, 0.1667, 0.4771], ["N", 0.8333, 0.5, 0.4771], ["N", 0.0, 0.8333, 0.4771], ["N", 1.0, 0.3333, 0.4771], ["Ga", 0.1667, 0.6667, 0.4351], ["Ga", 0.3333, 1.0, 0.4351], ["Ga", 0.1667, 0.1667, 0.4351], ["Ga", 0.3333, 0.5, 0.4351], ["Ga", 0.5, 0.8333, 0.4351], ["Ga", 0.5, 0.3333, 0.4351], ["Ga", 0.6667, 0.6667, 0.4351], ["Ga", 0.8333, 1.0, 0.4351], ["Ga", 0.6667, 0.1667, 0.4351], ["Ga", 0.8333, 0.5, 0.4351], ["Ga", 0.0, 0.8333, 0.4351], ["Ga", 1.0, 0.3333, 0.4351], ["N", 0.0, 0.5, 0.4213], ["N", 0.1667, 0.8333, 0.4213], ["N", 0.0, 0.0, 0.4213], ["N", 0.1667, 0.3333, 0.4213], ["N", 0.3333, 0.6667, 0.4213], ["N", 0.3333, 0.1667, 0.4213], ["N", 0.5, 0.5, 0.4213], ["N", 0.6667, 0.8333, 0.4213], ["N", 0.5, 0.0, 0.4213], ["N", 0.6667, 0.3333, 0.4213], ["N", 0.8333, 0.6667, 0.4213], ["N", 0.8333, 0.1667, 0.4213], ["Ga", 0.0, 0.5, 0.3793], ["Ga", 0.1667, 0.8333, 0.3793], ["Ga", 0.0, 0.0, 0.3793], ["Ga", 0.1667, 0.3333, 0.3793], ["Ga", 0.3333, 0.6667, 0.3793], ["Ga", 0.3333, 0.1667, 0.3793], ["Ga", 0.5, 0.5, 0.3793], ["Ga", 0.6667, 0.8333, 0.3793], ["Ga", 0.5, 0.0, 0.3793], ["Ga", 0.6667, 0.3333, 0.3793], ["Ga", 0.8333, 0.6667, 0.3793], ["Ga", 0.8333, 0.1667, 0.3793], ["N", 0.1667, 0.6667, 0.3656], ["N", 0.3333, 1.0, 0.3656], ["N", 0.1667, 0.1667, 0.3656], ["N", 0.3333, 0.5, 0.3656], ["N", 0.5, 0.8333, 0.3656], ["N", 0.5, 0.3333, 0.3656], ["N", 0.6667, 0.6667, 0.3656], ["N", 0.8333, 1.0, 0.3656], ["N", 0.6667, 0.1667, 0.3656], ["N", 0.8333, 0.5, 0.3656], ["N", 0.0, 0.8333, 0.3656], ["N", 1.0, 0.3333, 0.3656], ["H", 0.3333, 1.0, 0.3437], ["H", 0.1667, 0.1667, 0.3437], ["H", 0.3333, 0.5, 0.3437], ["H", 0.5, 0.8333, 0.3437], ["H", 0.6667, 0.6667, 0.3437], ["H", 0.6667, 0.1667, 0.3437], ["H", 0.8333, 0.5, 0.3437], ["H", 0.0, 0.8333, 0.3437], ["H", 1.0, 0.3333, 0.3437], ["Ga", 0.008, 0.504, 0.001], ["Ga", 0.1672, 0.8285, 0.9998], ["Ga", 0.9997, 0.9979, 0.9987], ["Ga", 0.1726, 0.3346, 0.0009], ["Ga", 0.3385, 0.6689, 0.0016], ["Ga", 0.3254, 0.1608, 0.9971], ["Ga", 0.5071, 0.5042, 0.9991], ["Ga", 0.6704, 0.8396, 0.0008], ["Ga", 0.4987, 0.9998, 0.0019], ["Ga", 0.6635, 0.3318, 0.0004], ["Ga", 0.8361, 0.6686, 0.0054], ["Ga", 0.8351, 0.1712, 0.9979], ["N", 0.171, 0.6665, 0.0149], ["N", 0.3295, 0.9991, 0.0134], ["N", 0.1645, 0.1641, 0.0139], ["N", 0.3411, 0.5027, 0.014], ["N", 0.5035, 0.8353, 0.0157], ["N", 0.495, 0.3297, 0.0123], ["N", 0.6713, 0.6727, 0.0144], ["N", 0.8371, 0.0066, 0.0129], ["N", 0.6685, 0.1687, 0.0137], ["N", 0.8349, 0.4998, 0.0137], ["N", 0.0029, 0.8321, 0.0148], ["N", 0.0037, 0.3347, 0.0133], ["Ga", 0.1675, 0.6671, 0.0562], ["Ga", 0.3325, 0.0005, 0.0553], ["Ga", 0.1667, 0.166, 0.0553], ["Ga", 0.3345, 0.5004, 0.0557], ["Ga", 0.5005, 0.8336, 0.0565], ["Ga", 0.4981, 0.332, 0.0548], ["Ga", 0.6661, 0.6675, 0.0564], ["Ga", 0.8345, 0.0017, 0.055], ["Ga", 0.6675, 0.1666, 0.0555], ["Ga", 0.8336, 0.4991, 0.0562], ["Ga", 0.0017, 0.8346, 0.0563], ["Ga", 0.0004, 0.3327, 0.0553], ["N", 0.0, 0.5, 0.0695], ["N", 0.1667, 0.8333, 0.0695], ["N", 0.0, 0.0, 0.0695], ["N", 0.1667, 0.3333, 0.0695], ["N", 0.3333, 0.6667, 0.0695], ["N", 0.3333, 0.1667, 0.0695], ["N", 0.5, 0.5, 0.0695], ["N", 0.6667, 0.8333, 0.0695], ["N", 0.5, 0.0, 0.0695], ["N", 0.6667, 0.3333, 0.0695], ["N", 0.8333, 0.6667, 0.0695], ["N", 0.8333, 0.1667, 0.0695], ["Ga", 0.0, 0.5, 0.1115], ["Ga", 0.1667, 0.8333, 0.1115], ["Ga", 0.0, 0.0, 0.1115], ["Ga", 0.1667, 0.3333, 0.1115], ["Ga", 0.3333, 0.6667, 0.1115], ["Ga", 0.3333, 0.1667, 0.1115], ["Ga", 0.5, 0.5, 0.1115], ["Ga", 0.6667, 0.8333, 0.1115], ["Ga", 0.5, 0.0, 0.1115], ["Ga", 0.6667, 0.3333, 0.1115], ["Ga", 0.8333, 0.6667, 0.1115], ["Ga", 0.8333, 0.1667, 0.1115], ["N", 0.1667, 0.6667, 0.1253], ["N", 0.3333, 1.0, 0.1253], ["N", 0.1667, 0.1667, 0.1253], ["N", 0.3333, 0.5, 0.1253], ["N", 0.5, 0.8333, 0.1253], ["N", 0.5, 0.3333, 0.1253], ["N", 0.6667, 0.6667, 0.1253], ["N", 0.8333, 1.0, 0.1253], ["N", 0.6667, 0.1667, 0.1253], ["N", 0.8333, 0.5, 0.1253], ["N", 0.0, 0.8333, 0.1253], ["N", 1.0, 0.3333, 0.1253], ["Ga", 0.1667, 0.6667, 0.1673], ["Ga", 0.3333, 1.0, 0.1673], ["Ga", 0.1667, 0.1667, 0.1673], ["Ga", 0.3333, 0.5, 0.1673], ["Ga", 0.5, 0.8333, 0.1673], ["Ga", 0.5, 0.3333, 0.1673], ["Ga", 0.6667, 0.6667, 0.1673], ["Ga", 0.8333, 1.0, 0.1673], ["Ga", 0.6667, 0.1667, 0.1673], ["Ga", 0.8333, 0.5, 0.1673], ["Ga", 0.0, 0.8333, 0.1673], ["Ga", 1.0, 0.3333, 0.1673], ["N", 0.0, 0.5, 0.181], ["N", 0.1667, 0.8333, 0.181], ["N", 0.0, 0.0, 0.181], ["N", 0.1667, 0.3333, 0.181], ["N", 0.3333, 0.6667, 0.181], ["N", 0.3333, 0.1667, 0.181], ["N", 0.5, 0.5, 0.181], ["N", 0.6667, 0.8333, 0.181], ["N", 0.5, 0.0, 0.181], ["N", 0.6667, 0.3333, 0.181], ["N", 0.8333, 0.6667, 0.181], ["N", 0.8333, 0.1667, 0.181], ["Ga", 0.0, 0.5, 0.223], ["Ga", 0.1667, 0.8333, 0.223], ["Ga", 0.0, 0.0, 0.223], ["Ga", 0.1667, 0.3333, 0.223], ["Ga", 0.3333, 0.6667, 0.223], ["Ga", 0.3333, 0.1667, 0.223], ["Ga", 0.5, 0.5, 0.223], ["Ga", 0.6667, 0.8333, 0.223], ["Ga", 0.5, 0.0, 0.223], ["Ga", 0.6667, 0.3333, 0.223], ["Ga", 0.8333, 0.6667, 0.223], ["Ga", 0.8333, 0.1667, 0.223], ["N", 0.1667, 0.6667, 0.2368], ["N", 0.3333, 1.0, 0.2368], ["N", 0.1667, 0.1667, 0.2368], ["N", 0.3333, 0.5, 0.2368], ["N", 0.5, 0.8333, 0.2368], ["N", 0.5, 0.3333, 0.2368], ["N", 0.6667, 0.6667, 0.2368], ["N", 0.8333, 1.0, 0.2368], ["N", 0.6667, 0.1667, 0.2368], ["N", 0.8333, 0.5, 0.2368], ["N", 0.0, 0.8333, 0.2368], ["N", 1.0, 0.3333, 0.2368], ["H", 0.3333, 1.0, 0.2587], ["H", 0.1667, 0.1667, 0.2587], ["H", 0.3333, 0.5, 0.2587], ["H", 0.5, 0.8333, 0.2587], ["H", 0.6667, 0.6667, 0.2587], ["H", 0.6667, 0.1667, 0.2587], ["H", 0.8333, 0.5, 0.2587], ["H", 0.0, 0.8333, 0.2587], ["H", 1.0, 0.3333, 0.2587], ["O", 0.8633, 0.5925, 0.9394], ["O", 0.4778, 0.6053, 0.7539], ["O", 0.4856, 0.9808, 0.9635], ["O", 0.4035, 0.7891, 0.8586], ["O", 0.9981, 0.1277, 0.7677], ["O", 0.4583, 0.3474, 0.92], ["O", 0.5802, 0.5366, 0.9625], ["Ta", 0.8142, 0.0967, 0.7833], ["Al", 0.8606, 0.4794, 0.88], ["O", 0.6735, 0.3773, 0.6414], ["Ta", 0.2818, 0.722, 0.8233], ["O", 0.9814, 0.6675, 0.8853], ["Ta", 0.3327, 0.9704, 0.6631], ["O", 0.1428, 0.5762, 0.7993], ["O", 0.9592, 0.5933, 0.76], ["O", 0.758, 0.4414, 0.8009], ["O", 0.3351, 0.2987, 0.7523], ["O", 0.5369, 0.3477, 0.6922], ["O", 0.4383, 0.1048, 0.7563], ["O", 0.8345, 0.6553, 0.6427], ["O", 0.6006, 0.1737, 0.861], ["Ta", 0.5059, 0.2073, 0.7182], ["O", 0.2029, 0.6552, 0.7353], ["Ta", 0.0893, 0.5182, 0.7596], ["O", 0.84, 0.2172, 0.9588], ["O", 0.0152, 0.5075, 0.961], ["O", 0.1426, 0.766, 0.8391], ["O", 0.8782, 0.0167, 0.817], ["Ta", 0.876, 0.5299, 0.6622], ["O", 0.1979, 0.3307, 0.8144], ["Ta", 0.1256, 0.8613, 0.8715], ["O", 0.2173, 0.0965, 0.7933], ["O", 0.5049, 0.2341, 0.8143], ["O", 0.6822, 0.3515, 0.9609], ["O", 0.5336, 0.9806, 0.9111], ["O", 0.6848, 0.8975, 0.7804], ["O", 0.2837, 0.1375, 0.9581], ["Ta", 0.8477, 0.3712, 0.9405], ["O", 0.6201, 0.1397, 0.7068], ["Ta", 0.6972, 0.2953, 0.8296], ["Ta", 0.1814, 0.2442, 0.7786], ["O", 0.147, 0.3211, 0.6439], ["O", 0.4497, 0.4521, 0.6428], ["O", 0.3264, 0.9733, 0.8723], ["O", 0.1971, 0.5414, 0.8512], ["O", 0.9969, 0.2088, 0.8583], ["O", 0.9577, 0.3013, 0.799], ["O", 0.7245, 0.3747, 0.9078], ["O", 0.3457, 0.0779, 0.6981], ["O", 0.0365, 0.9616, 0.8621], ["O", 0.3007, 0.8205, 0.6859], ["Ta", 0.6398, 0.6016, 0.8582], ["O", 0.8876, 0.3852, 0.8492], ["O", 0.3581, 0.9123, 0.8064], ["O", 0.4848, 0.7231, 0.91], ["Ta", 0.8719, 0.9967, 0.8549], ["O", 0.4282, 0.7063, 0.8047], ["Al", 0.5075, 0.3373, 0.6554], ["Ta", 0.273, 0.2975, 0.9297], ["O", 0.7145, 0.4724, 0.8557], ["O", 0.999, 0.6476, 0.6903], ["O", 0.1978, 0.4171, 0.7576], ["O", 0.1407, 0.7889, 0.9614], ["O", 0.36, 0.6894, 0.9628], ["O", 0.1765, 0.8778, 0.64], ["O", 0.8412, 0.1787, 0.6401], ["Ta", 0.2879, 0.4852, 0.6646], ["O", 0.659, 0.858, 0.9617], ["O", 0.6501, 0.3733, 0.7432], ["O", 0.3626, 0.6436, 0.6411], ["O", 0.4812, 0.9863, 0.6415], ["O", 0.1647, 0.5218, 0.6838], ["Ta", 0.5035, 0.8416, 0.9438], ["O", 0.9352, 0.1753, 0.6925], ["O", 0.6725, 0.6021, 0.9003], ["O", 0.7673, 0.1303, 0.7479], ["Al", 0.9732, 0.1628, 0.6558], ["O", 0.7339, 0.6679, 0.7685], ["Ta", 0.8282, 0.2372, 0.7105], ["O", 0.9917, 0.0276, 0.643], ["Ta", 0.6476, 0.4834, 0.9305], ["O", 0.7675, 0.7926, 0.858], ["O", 0.3616, 0.465, 0.6996], ["Al", 0.3533, 0.4547, 0.7366], ["O", 0.7033, 0.1527, 0.8081], ["Ta", 0.0552, 0.3613, 0.8341], ["Ta", 0.3786, 0.0823, 0.7931], ["O", 0.12, 0.8724, 0.9145], ["O", 0.2175, 0.3474, 0.963], ["Ta", 0.7704, 0.5225, 0.7658], ["O", 0.8218, 0.3706, 0.6877], ["O", 0.1412, 0.1299, 0.9146], ["O", 0.9951, 0.5117, 0.6382], ["O", 0.2229, 0.6804, 0.9088], ["Al", 0.1302, 0.0005, 0.94], ["Ta", 0.0639, 0.6739, 0.9284], ["Ta", 0.3307, 0.6061, 0.888], ["O", 0.2534, 0.4311, 0.9061], ["Al", 0.1633, 0.6671, 0.6984], ["O", 0.9887, 0.9518, 0.9618], ["Ta", 0.5819, 0.701, 0.7854], ["Ta", 0.5155, 0.9851, 0.8732], ["O", 0.7038, 0.9952, 0.8652], ["O", 0.3778, 0.1695, 0.6425], ["O", 0.9557, 0.3759, 0.7361], ["O", 0.4564, 0.5583, 0.866], ["O", 0.6033, 0.6038, 0.8173], ["O", 0.9713, 0.4575, 0.9081]]}, "structure_after_r2scan": {"lattice_angstrom": [[9.567, 5.524, 0.0], [-9.567, 5.524, 0.0], [0.0, 0.0, 46.58]], "sites_fractional": [["Ga", 0.9995, 0.5008, 0.5995], ["Ga", 0.1646, 0.8373, 0.6019], ["Ga", 0.9985, 0.0008, 0.6053], ["Ga", 0.1612, 0.3288, 0.602], ["Ga", 0.3339, 0.6665, 0.6026], ["Ga", 0.3353, 0.1656, 0.6034], ["Ga", 0.4902, 0.4949, 0.6034], ["Ga", 0.6669, 0.8354, 0.5962], ["Ga", 0.4986, 0.003, 0.6031], ["Ga", 0.6678, 0.3391, 0.6025], ["Ga", 0.8327, 0.6669, 0.6036], ["Ga", 0.829, 0.1688, 0.6018], ["N", 0.1696, 0.6713, 0.5891], ["N", 0.333, 0.0007, 0.5879], ["N", 0.1679, 0.1657, 0.5896], ["N", 0.3275, 0.4972, 0.5883], ["N", 0.4991, 0.8352, 0.5889], ["N", 0.4987, 0.3347, 0.5884], ["N", 0.6614, 0.6636, 0.5902], ["N", 0.8327, 0.0012, 0.5879], ["N", 0.6625, 0.1693, 0.5888], ["N", 0.833, 0.5029, 0.5874], ["N", 0.996, 0.8348, 0.5893], ["N", 0.9999, 0.334, 0.5876], ["Ga", 0.1675, 0.668, 0.5468], ["Ga", 0.3335, 0.0007, 0.5467], ["Ga", 0.1673, 0.1663, 0.5475], ["Ga", 0.3323, 0.499, 0.5467], ["Ga", 0.4985, 0.834, 0.5463], ["Ga", 0.4996, 0.3329, 0.547], ["Ga", 0.666, 0.6643, 0.5467], ["Ga", 0.8354, 0.0017, 0.5462], ["Ga", 0.6658, 0.1673, 0.547], ["Ga", 0.8326, 0.5001, 0.5463], ["Ga", 0.9993, 0.834, 0.5474], ["Ga", 0.0005, 0.3334, 0.5462], ["N", 0.0, 0.5, 0.5329], ["N", 0.1667, 0.8333, 0.5329], ["N", 0.0, 0.0, 0.5329], ["N", 0.1667, 0.3333, 0.5329], ["N", 0.3333, 0.6667, 0.5329], ["N", 0.3333, 0.1667, 0.5329], ["N", 0.5, 0.5, 0.5329], ["N", 0.6667, 0.8333, 0.5329], ["N", 0.5, 0.0, 0.5329], ["N", 0.6667, 0.3333, 0.5329], ["N", 0.8333, 0.6667, 0.5329], ["N", 0.8333, 0.1667, 0.5329], ["Ga", 0.0, 0.5, 0.4908], ["Ga", 0.1667, 0.8333, 0.4908], ["Ga", 0.0, 0.0, 0.4908], ["Ga", 0.1667, 0.3333, 0.4908], ["Ga", 0.3333, 0.6667, 0.4908], ["Ga", 0.3333, 0.1667, 0.4908], ["Ga", 0.5, 0.5, 0.4908], ["Ga", 0.6667, 0.8333, 0.4908], ["Ga", 0.5, 0.0, 0.4908], ["Ga", 0.6667, 0.3333, 0.4908], ["Ga", 0.8333, 0.6667, 0.4908], ["Ga", 0.8333, 0.1667, 0.4908], ["N", 0.1667, 0.6667, 0.4771], ["N", 0.3333, 1.0, 0.4771], ["N", 0.1667, 0.1667, 0.4771], ["N", 0.3333, 0.5, 0.4771], ["N", 0.5, 0.8333, 0.4771], ["N", 0.5, 0.3333, 0.4771], ["N", 0.6667, 0.6667, 0.4771], ["N", 0.8333, 1.0, 0.4771], ["N", 0.6667, 0.1667, 0.4771], ["N", 0.8333, 0.5, 0.4771], ["N", 0.0, 0.8333, 0.4771], ["N", 1.0, 0.3333, 0.4771], ["Ga", 0.1667, 0.6667, 0.4351], ["Ga", 0.3333, 1.0, 0.4351], ["Ga", 0.1667, 0.1667, 0.4351], ["Ga", 0.3333, 0.5, 0.4351], ["Ga", 0.5, 0.8333, 0.4351], ["Ga", 0.5, 0.3333, 0.4351], ["Ga", 0.6667, 0.6667, 0.4351], ["Ga", 0.8333, 1.0, 0.4351], ["Ga", 0.6667, 0.1667, 0.4351], ["Ga", 0.8333, 0.5, 0.4351], ["Ga", 0.0, 0.8333, 0.4351], ["Ga", 1.0, 0.3333, 0.4351], ["N", 0.0, 0.5, 0.4213], ["N", 0.1667, 0.8333, 0.4213], ["N", 0.0, 0.0, 0.4213], ["N", 0.1667, 0.3333, 0.4213], ["N", 0.3333, 0.6667, 0.4213], ["N", 0.3333, 0.1667, 0.4213], ["N", 0.5, 0.5, 0.4213], ["N", 0.6667, 0.8333, 0.4213], ["N", 0.5, 0.0, 0.4213], ["N", 0.6667, 0.3333, 0.4213], ["N", 0.8333, 0.6667, 0.4213], ["N", 0.8333, 0.1667, 0.4213], ["Ga", 0.0, 0.5, 0.3793], ["Ga", 0.1667, 0.8333, 0.3793], ["Ga", 0.0, 0.0, 0.3793], ["Ga", 0.1667, 0.3333, 0.3793], ["Ga", 0.3333, 0.6667, 0.3793], ["Ga", 0.3333, 0.1667, 0.3793], ["Ga", 0.5, 0.5, 0.3793], ["Ga", 0.6667, 0.8333, 0.3793], ["Ga", 0.5, 0.0, 0.3793], ["Ga", 0.6667, 0.3333, 0.3793], ["Ga", 0.8333, 0.6667, 0.3793], ["Ga", 0.8333, 0.1667, 0.3793], ["N", 0.1667, 0.6667, 0.3656], ["N", 0.3333, 1.0, 0.3656], ["N", 0.1667, 0.1667, 0.3656], ["N", 0.3333, 0.5, 0.3656], ["N", 0.5, 0.8333, 0.3656], ["N", 0.5, 0.3333, 0.3656], ["N", 0.6667, 0.6667, 0.3656], ["N", 0.8333, 1.0, 0.3656], ["N", 0.6667, 0.1667, 0.3656], ["N", 0.8333, 0.5, 0.3656], ["N", 0.0, 0.8333, 0.3656], ["N", 1.0, 0.3333, 0.3656], ["H", 0.3333, 1.0, 0.3437], ["H", 0.1667, 0.1667, 0.3437], ["H", 0.3333, 0.5, 0.3437], ["H", 0.5, 0.8333, 0.3437], ["H", 0.6667, 0.6667, 0.3437], ["H", 0.6667, 0.1667, 0.3437], ["H", 0.8333, 0.5, 0.3437], ["H", 0.0, 0.8333, 0.3437], ["H", 1.0, 0.3333, 0.3437], ["Ga", 0.0076, 0.5027, 0.0009], ["Ga", 0.1661, 0.828, 0.9988], ["Ga", 0.9993, 0.996, 0.9985], ["Ga", 0.1723, 0.3317, 0.0005], ["Ga", 0.3377, 0.6668, 0.0017], ["Ga", 0.3255, 0.1585, 0.998], ["Ga", 0.5066, 0.5019, 0.999], ["Ga", 0.6698, 0.8374, 0.0006], ["Ga", 0.4985, 0.9975, 0.0012], ["Ga", 0.6636, 0.3304, 0.0005], ["Ga", 0.8362, 0.6683, 0.0048], ["Ga", 0.8356, 0.17, 0.9982], ["N", 0.1704, 0.6669, 0.0143], ["N", 0.33, 0.9963, 0.0134], ["N", 0.1642, 0.1621, 0.0141], ["N", 0.3402, 0.5004, 0.0137], ["N", 0.5032, 0.8335, 0.0155], ["N", 0.4956, 0.3284, 0.0125], ["N", 0.6706, 0.6704, 0.0142], ["N", 0.8364, 0.0047, 0.0127], ["N", 0.668, 0.1666, 0.0135], ["N", 0.835, 0.499, 0.0134], ["N", 0.003, 0.8306, 0.0147], ["N", 0.0045, 0.3342, 0.0132], ["Ga", 0.1674, 0.6676, 0.0559], ["Ga", 0.3325, 0.9998, 0.0552], ["Ga", 0.1664, 0.1657, 0.0554], ["Ga", 0.3343, 0.5, 0.0555], ["Ga", 0.5005, 0.8336, 0.0563], ["Ga", 0.4981, 0.3319, 0.0549], ["Ga", 0.6661, 0.6674, 0.0562], ["Ga", 0.8344, 0.0014, 0.0549], ["Ga", 0.6671, 0.1661, 0.0554], ["Ga", 0.8336, 0.4993, 0.0561], ["Ga", 0.0017, 0.8344, 0.0562], ["Ga", 0.0006, 0.3327, 0.0553], ["N", 0.0, 0.5, 0.0695], ["N", 0.1667, 0.8333, 0.0695], ["N", 0.0, 0.0, 0.0695], ["N", 0.1667, 0.3333, 0.0695], ["N", 0.3333, 0.6667, 0.0695], ["N", 0.3333, 0.1667, 0.0695], ["N", 0.5, 0.5, 0.0695], ["N", 0.6667, 0.8333, 0.0695], ["N", 0.5, 0.0, 0.0695], ["N", 0.6667, 0.3333, 0.0695], ["N", 0.8333, 0.6667, 0.0695], ["N", 0.8333, 0.1667, 0.0695], ["Ga", 0.0, 0.5, 0.1115], ["Ga", 0.1667, 0.8333, 0.1115], ["Ga", 0.0, 0.0, 0.1115], ["Ga", 0.1667, 0.3333, 0.1115], ["Ga", 0.3333, 0.6667, 0.1115], ["Ga", 0.3333, 0.1667, 0.1115], ["Ga", 0.5, 0.5, 0.1115], ["Ga", 0.6667, 0.8333, 0.1115], ["Ga", 0.5, 0.0, 0.1115], ["Ga", 0.6667, 0.3333, 0.1115], ["Ga", 0.8333, 0.6667, 0.1115], ["Ga", 0.8333, 0.1667, 0.1115], ["N", 0.1667, 0.6667, 0.1253], ["N", 0.3333, 1.0, 0.1253], ["N", 0.1667, 0.1667, 0.1253], ["N", 0.3333, 0.5, 0.1253], ["N", 0.5, 0.8333, 0.1253], ["N", 0.5, 0.3333, 0.1253], ["N", 0.6667, 0.6667, 0.1253], ["N", 0.8333, 1.0, 0.1253], ["N", 0.6667, 0.1667, 0.1253], ["N", 0.8333, 0.5, 0.1253], ["N", 0.0, 0.8333, 0.1253], ["N", 1.0, 0.3333, 0.1253], ["Ga", 0.1667, 0.6667, 0.1673], ["Ga", 0.3333, 1.0, 0.1673], ["Ga", 0.1667, 0.1667, 0.1673], ["Ga", 0.3333, 0.5, 0.1673], ["Ga", 0.5, 0.8333, 0.1673], ["Ga", 0.5, 0.3333, 0.1673], ["Ga", 0.6667, 0.6667, 0.1673], ["Ga", 0.8333, 1.0, 0.1673], ["Ga", 0.6667, 0.1667, 0.1673], ["Ga", 0.8333, 0.5, 0.1673], ["Ga", 0.0, 0.8333, 0.1673], ["Ga", 1.0, 0.3333, 0.1673], ["N", 0.0, 0.5, 0.181], ["N", 0.1667, 0.8333, 0.181], ["N", 0.0, 0.0, 0.181], ["N", 0.1667, 0.3333, 0.181], ["N", 0.3333, 0.6667, 0.181], ["N", 0.3333, 0.1667, 0.181], ["N", 0.5, 0.5, 0.181], ["N", 0.6667, 0.8333, 0.181], ["N", 0.5, 0.0, 0.181], ["N", 0.6667, 0.3333, 0.181], ["N", 0.8333, 0.6667, 0.181], ["N", 0.8333, 0.1667, 0.181], ["Ga", 0.0, 0.5, 0.223], ["Ga", 0.1667, 0.8333, 0.223], ["Ga", 0.0, 0.0, 0.223], ["Ga", 0.1667, 0.3333, 0.223], ["Ga", 0.3333, 0.6667, 0.223], ["Ga", 0.3333, 0.1667, 0.223], ["Ga", 0.5, 0.5, 0.223], ["Ga", 0.6667, 0.8333, 0.223], ["Ga", 0.5, 0.0, 0.223], ["Ga", 0.6667, 0.3333, 0.223], ["Ga", 0.8333, 0.6667, 0.223], ["Ga", 0.8333, 0.1667, 0.223], ["N", 0.1667, 0.6667, 0.2368], ["N", 0.3333, 1.0, 0.2368], ["N", 0.1667, 0.1667, 0.2368], ["N", 0.3333, 0.5, 0.2368], ["N", 0.5, 0.8333, 0.2368], ["N", 0.5, 0.3333, 0.2368], ["N", 0.6667, 0.6667, 0.2368], ["N", 0.8333, 1.0, 0.2368], ["N", 0.6667, 0.1667, 0.2368], ["N", 0.8333, 0.5, 0.2368], ["N", 0.0, 0.8333, 0.2368], ["N", 1.0, 0.3333, 0.2368], ["H", 0.3333, 1.0, 0.2587], ["H", 0.1667, 0.1667, 0.2587], ["H", 0.3333, 0.5, 0.2587], ["H", 0.5, 0.8333, 0.2587], ["H", 0.6667, 0.6667, 0.2587], ["H", 0.6667, 0.1667, 0.2587], ["H", 0.8333, 0.5, 0.2587], ["H", 0.0, 0.8333, 0.2587], ["H", 1.0, 0.3333, 0.2587], ["O", 0.8621, 0.5834, 0.938], ["O", 0.476, 0.5806, 0.7545], ["O", 0.4855, 0.9724, 0.9628], ["O", 0.3982, 0.771, 0.8581], ["O", 0.9875, 0.1101, 0.766], ["O", 0.4562, 0.3307, 0.9199], ["O", 0.5762, 0.5265, 0.9621], ["Ta", 0.8043, 0.0824, 0.7819], ["Al", 0.8573, 0.465, 0.8793], ["O", 0.6691, 0.3804, 0.6412], ["Ta", 0.2796, 0.7035, 0.8233], ["O", 0.9785, 0.6537, 0.8844], ["Ta", 0.3291, 0.9702, 0.6642], ["O", 0.1391, 0.547, 0.8004], ["O", 0.9551, 0.5741, 0.7634], ["O", 0.7331, 0.4206, 0.8009], ["O", 0.3299, 0.2759, 0.7468], ["O", 0.5268, 0.3492, 0.6926], ["O", 0.4443, 0.1002, 0.7576], ["O", 0.8346, 0.6573, 0.6427], ["O", 0.6002, 0.1594, 0.8621], ["Ta", 0.4869, 0.2102, 0.7199], ["O", 0.1932, 0.6388, 0.7364], ["Ta", 0.0799, 0.4952, 0.7598], ["O", 0.8429, 0.2157, 0.9591], ["O", 0.0173, 0.5105, 0.9607], ["O", 0.1355, 0.7448, 0.8382], ["O", 0.8643, 0.9932, 0.8151], ["Ta", 0.8727, 0.5308, 0.6627], ["O", 0.186, 0.308, 0.8106], ["Ta", 0.1239, 0.8498, 0.8692], ["O", 0.212, 0.0782, 0.7901], ["O", 0.4902, 0.2065, 0.8168], ["O", 0.6825, 0.346, 0.9609], ["O", 0.5283, 0.9643, 0.9103], ["O", 0.6728, 0.8851, 0.7778], ["O", 0.284, 0.1258, 0.9591], ["Ta", 0.8496, 0.3685, 0.9405], ["O", 0.6025, 0.1431, 0.7075], ["Ta", 0.6877, 0.2791, 0.83], ["Ta", 0.1733, 0.2214, 0.7753], ["O", 0.1408, 0.3213, 0.6439], ["O", 0.4448, 0.4509, 0.6421], ["O", 0.323, 0.9583, 0.8698], ["O", 0.1942, 0.5208, 0.8512], ["O", 0.9897, 0.1948, 0.8543], ["O", 0.9505, 0.2927, 0.7953], ["O", 0.7225, 0.3643, 0.9078], ["O", 0.3331, 0.0786, 0.6983], ["O", 0.0371, 0.9504, 0.8583], ["O", 0.2933, 0.8209, 0.6877], ["Ta", 0.6379, 0.5889, 0.858], ["O", 0.884, 0.3731, 0.8476], ["O", 0.3483, 0.8872, 0.8049], ["O", 0.4759, 0.7047, 0.9104], ["Ta", 0.869, 0.9831, 0.853], ["O", 0.4243, 0.6895, 0.804], ["Al", 0.5029, 0.3375, 0.6558], ["Ta", 0.2684, 0.2727, 0.9305], ["O", 0.71, 0.457, 0.8557], ["O", 0.9941, 0.6435, 0.6916], ["O", 0.1929, 0.3967, 0.7552], ["O", 0.14, 0.8084, 0.9592], ["O", 0.3518, 0.6812, 0.9628], ["O", 0.1758, 0.8771, 0.6405], ["O", 0.8358, 0.1778, 0.6395], ["Ta", 0.2844, 0.4864, 0.664], ["O", 0.6535, 0.8442, 0.9613], ["O", 0.6485, 0.3778, 0.7423], ["O", 0.3599, 0.6458, 0.6409], ["O", 0.4772, 0.9854, 0.6423], ["O", 0.1618, 0.5236, 0.6831], ["Ta", 0.4985, 0.8291, 0.9435], ["O", 0.9153, 0.1637, 0.6921], ["O", 0.667, 0.5887, 0.9], ["O", 0.7556, 0.1228, 0.7475], ["Al", 0.9658, 0.1615, 0.656], ["O", 0.7415, 0.669, 0.7689], ["Ta", 0.81, 0.2286, 0.7099], ["O", 0.9885, 0.0291, 0.6427], ["Ta", 0.6419, 0.4703, 0.9303], ["O", 0.7676, 0.7786, 0.8577], ["O", 0.3592, 0.4666, 0.6985], ["Al", 0.3503, 0.4398, 0.735], ["O", 0.7001, 0.1402, 0.8081], ["Ta", 0.0511, 0.3513, 0.8307], ["Ta", 0.3717, 0.0613, 0.7933], ["O", 0.1173, 0.8592, 0.9118], ["O", 0.2136, 0.3327, 0.9627], ["Ta", 0.7675, 0.5164, 0.7669], ["O", 0.8124, 0.3664, 0.6868], ["O", 0.1419, 0.1057, 0.9153], ["O", 0.9902, 0.5113, 0.6385], ["O", 0.2166, 0.6641, 0.9083], ["Al", 0.1321, 0.9725, 0.9423], ["Ta", 0.0618, 0.6666, 0.9262], ["Ta", 0.3251, 0.5826, 0.8881], ["O", 0.2515, 0.4102, 0.906], ["Al", 0.1585, 0.6634, 0.6999], ["O", 0.9873, 0.9472, 0.9618], ["Ta", 0.5807, 0.6887, 0.7848], ["Ta", 0.5137, 0.9681, 0.8723], ["O", 0.6972, 0.9768, 0.8636], ["O", 0.3757, 0.1691, 0.6425], ["O", 0.9478, 0.3669, 0.7343], ["O", 0.4533, 0.5456, 0.8653], ["O", 0.6019, 0.5939, 0.817], ["O", 0.9686, 0.446, 0.9074]]}, "definitions": "The barrier for holes is the channel's valence edge less the insulator's, and that for electrons is the insulator's conduction edge less the channel's. By our own rule, the glass's valence edge passes over one filled level for every 20 anions, which in oxides usually puts it 0.2 to 0.7 eV under the highest, and with nitrogen can put it further. Its conduction edge passes over up to as many empty levels that are spread over fewer than ten atoms.", "run_times": ["r²SCAN and HSE06 on the channel's crystal (4 atoms): 11 s on 16 vCPUs (Intel Xeon).", "melt, quench and vibrations of the glass with PET-MAD, 6 runs (99 atoms): 953 to 1,958 s each on 4 vCPUs (AMD EPYC, Intel Xeon).", "r²SCAN relaxation of the glass in the DFT code, 6 runs (99 atoms): 158 to 726 s each on 16 vCPUs (AMD EPYC, Intel Xeon).", "levels of the glass in the DFT code, once with HSE06 and twice with dielectric-dependent PBE0, 6 runs (99 atoms): 234 to 569 s each on 16 vCPUs (AMD EPYC, Intel Xeon).", "melt and quench of the insulator on the channel with PET-MAD, 10 runs (276 atoms): 786 to 1,483 s each on 16 vCPUs (AMD EPYC, Intel Xeon).", "r²SCAN relaxation of the stack in the DFT code, 10 runs (366 atoms): 371 to 963 s each on 16 vCPUs (AMD EPYC, Intel Xeon)."]}